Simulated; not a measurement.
{"formula": "KCd2IO6", "space_group": "R3", "property": "spin–orbit splittings at the band edges", "method": {"name": "r²SCAN with spin–orbit coupling", "program": "dft", "known_error": "In our tests on 11 semiconductors with no atom heavier than tellurium, r²SCAN's split-off energies were typically 5% under the measured ones (in Carrier and Wei, arXiv:cond-mat/0403409), while its gaps are usually too narrow, and its spin splittings have had only one test against measurement (Sakano et al., arXiv:1205.3005)."}, "notes": ["The bands, and so the gap, were made self-consistent with spin–orbit coupling, with no atom moved.", "Coordinates of k are in the reciprocal axes of the conventional cell.", "The remaining notes are on the crystal's structure and ground state.", "The gap of an oxide of Zn, Cd, In or tetravalent Sn in r²SCAN is often half the real one."], "structure": {"cell": {"a": 5.718, "c": 15.212}, "sites": [["K", "3a", 0, 0, 0], ["Cd", "3a", 0, 0, 0.2117], ["Cd", "3a", 0, 0, 0.7271], ["I", "3a", 0, 0, 0.5198], ["O", "9b", 0.0555, 0.3866, 0.1188], ["O", "9b", 0.0903, 0.6962, 0.2637]], "relaxed_in": "r²SCAN", "starting_structure": "a calculated one from the Alexandria database"}, "values": {"r²SCAN_gap_without_the_coupling_eV": 1.84, "r²SCAN_gap_with_the_coupling_eV": 1.84, "valence_top_at": "near k = (0.46, 0.08, 0.12)", "conduction_bottom_at": "Γ", "valence_spin_splitting_meV": 9, "valence_spin_splitting_coefficient_α_eV_Å": "under 0.05", "conduction_spin_splitting_meV": 0, "conduction_spin_splitting_coefficient_α_eV_Å": "under 0.05"}, "ground_state": {"method": "r²SCAN", "program": "dft", "energy_above_hull_meV_per_atom": 0, "magnetic_order": "none"}, "notes_on_the_results": {"notes": ["Without the coupling, neither edge is a threefold level that lies clear of the other bands, so no split-off energy is given.", "Spins at the valence edge: the band's two branches lie 9.0 meV apart. The edge lies 0.180 Å⁻¹ from the zone-boundary point k = (0.5, 0, 0.5), where time reversal makes them meet, and 5.6 meV higher than the band there. Near that point they have no splitting that is linear in k, or one with a coefficient under 0.05 eV Å. The fit gives about 0.045, which is too small to be resolved here.", "Spins at the conduction edge: the band's two branches lie within 1 meV of each other. Near Γ they have no splitting that is linear in k, or one with a coefficient under 0.05 eV Å. The fit gives about 0.033, which is too small to be resolved here."]}, "run_times": {"this_property": ["r²SCAN+SOC single point with band energies (10 atoms, 4×4×4 k-mesh, with a search for the band edges over many further k-points): 13 s on 16 vCPUs (AMD EPYC)."]}}